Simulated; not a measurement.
{"material": "amorphous SiO₂/largely crystalline HfO₂ with an oxide layer of 50% Mg and 50% Sc", "family": "dipole layers between amorphous silica and largely crystalline hafnia", "design": {"dopant": "Sc", "codopant": "Mg", "share": 50}, "added_cations_1e14_per_cm2": {"Mg": 3.63, "Sc": 3.63}, "method": "Learned potentials made this structure. NEP89 quenched the two films, and PET-MAD relaxed them, and then, with every mass set to 25 u, melted the middle of the stack at 5000 K, held it at 3200 K for 4.5 ps, cooled it to 1400 K in 9 ps and then to 100 K, and relaxed it. r²SCAN at 500 eV (PAW, Γ point, dipole correction) then relaxed it for up to 12 steps, towards 0.12 eV/Å. Atoms tagged 0 stayed where the potentials put them, and those tagged 2 moved as one body. The undoped stacks' and crystalline oxides' values were calculated beforehand in the DFT code, with the same PAW files. A threshold shift is the vacuum step of a blank, which is the same stack with a layer of HfO₂, less this stack's.", "check_against_measurements": "This method missed its check: for six elements, differences between mean shifts were 0.32 V off, where 0.25 was allowed and predicting no change gives 0.44. That supports a large change's direction, and not its size. The other quantities are unchecked. Measured with Sc alone, in other stacks: −0.05 V for a whole film of its oxide, with fixed charge taken out (Adachi et al., ECS Transactions 11(4), 157, 2007).", "limits": "There is no silicon channel, gate metal or fixed charge, and the layer was put at the interface by hand. The potentials have no explicit long-range electrostatics. PET-MAD's energies favour large dipoles more than r²SCAN's do, so it probably exaggerates differences between layers. The slab's free faces can set its gap. The melt's height is fixed by an assumed volume for each oxide, which the added thickness mostly repeats.", "note": "This is one small glass. Its step scatters from glass to glass by 0.6 to 1.2 V, depending on the layer, so only the mean of many is a prediction. A state's shares are as the DFT code divides it among the atoms, and another division would give other shares.", "zero_of_the_shifts": "The blank only adds HfO₂ to HfO₂, which should shift nothing, yet its vacuum step lies 0.26 ± 0.05 V from that of the stack with no layer, for an unknown cause. So the zero of these shifts is unsure by about that much, and those from the blank were mostly more negative than the measured ones.", "threshold_shift_of_all_cells_V": {"mean": -0.277, "standard_error": 0.072, "cells": 128, "mean_from_the_stack_with_no_layer": -0.012}, "r2SCAN": {"vacuum_step_hafnia_less_silica_eV": -1.252, "slab_gap_eV": 4.547, "highest_filled_state_shares": {"Si": 0.02, "O": 0.95, "Hf": 0.01, "Mg": 0.01, "Sc": 0.01}, "lowest_empty_state_shares": {"Si": 0.0, "O": 0.5, "Hf": 0.49, "Mg": 0.01, "Sc": 0.01}, "threshold_shift_V": -0.288, "largest_force_left_eV_per_angstrom": 0.081, "dopants": {"Mg": {"effective_coordination_number": 4.17, "oxygen_bond_angstrom": 2.016, "share_of_its_oxygens_on_Si": 0.44, "share_of_its_oxygens_on_Hf": 0.75}, "Sc": {"effective_coordination_number": 4.83, "oxygen_bond_angstrom": 2.062, "share_of_its_oxygens_on_Si": 0.43, "share_of_its_oxygens_on_Hf": 0.57}}, "Si_O_Si_bridges": 40, "oxygens_on_one_Si": 16, "O_O_bonds": 0}, "structure_from_the_learned_potentials": {"cell_angstrom": [10.5, 10.5, 29.0], "elements": "Si O Si O O O O Si Si Si O Si Si O O O O O Si O O O Si Si O O Si O O Si Si O Si O O O O O Si O O Si O O O O O Si Si O O O O Si Si O O O O O O Si Si O O O O Si O Si O O O Hf Hf O Hf Hf O Hf Hf O O O O O O O O O Hf Hf Hf O O O O O O O Hf Hf Hf Hf O O O O Hf O O O Hf O O Hf O O O O O Hf O O O O O Hf O O O O Hf O Hf Hf Hf Hf O O O O O Hf O Mg O Mg O O O O O Sc Sc Sc Mg Sc O O Mg O", "tags": "111110010000110110011101010101100001001110000101001011000001110010111011222111211211211111222111121211121212111112122212112122121112111112111221111111111111111111", "positions_angstrom": [[6.073, 5.902, 9.672], [8.41, 10.038, 12.263], [1.966, 4.208, 10.829], [1.991, 3.019, 11.883], [7.242, 0.381, 10.073], [4.228, 0.771, 6.261], [3.615, 0.023, 8.616], [10.224, 6.128, 10.414], [8.544, 1.323, 6.377], [1.654, 8.799, 6.881], [7.317, 7.693, 6.358], [6.32, 3.353, 6.413], [6.092, 0.609, 15.447], [7.227, 3.188, 10.352], [10.498, 6.438, 8.802], [7.718, 3.796, 12.906], [9.102, 4.967, 10.705], [3.289, 8.769, 6.712], [4.272, 9.977, 7.231], [10.182, 1.644, 12.28], [9.964, 2.689, 16.379], [6.714, 5.669, 11.165], [1.027, 1.058, 6.092], [5.841, 2.981, 9.461], [3.034, 5.487, 8.278], [4.836, 1.977, 10.184], [7.544, 6.204, 7.001], [10.062, 7.474, 11.279], [8.376, 9.32, 8.241], [6.375, 2.777, 13.284], [7.736, 4.387, 11.308], [3.107, 3.1, 7.387], [0.102, 6.146, 7.223], [7.594, 2.522, 5.828], [7.888, 10.376, 5.961], [0.352, 3.679, 13.829], [9.104, 5.886, 6.694], [1.35, 9.315, 8.423], [0.932, 2.475, 12.997], [9.817, 0.101, 10.14], [0.961, 5.423, 11.224], [2.081, 4.222, 7.922], [1.308, 1.248, 7.698], [0.946, 4.78, 6.915], [2.177, 1.953, 5.314], [5.646, 9.654, 11.699], [8.712, 1.345, 8.022], [6.956, 0.083, 11.652], [7.343, 9.203, 6.961], [6.665, 4.953, 6.421], [5.058, 3.617, 13.047], [1.139, 9.95, 5.834], [6.463, 2.133, 14.822], [3.377, 6.252, 9.695], [8.544, 0.18, 9.145], [5.803, 9.532, 7.353], [6.145, 2.661, 7.892], [0.892, 7.412, 6.573], [7.179, 6.339, 8.58], [5.545, 10.094, 14.394], [1.494, 3.699, 9.352], [8.957, 2.797, 17.628], [2.012, 0.276, 8.809], [4.918, 3.121, 5.576], [3.374, 5.012, 10.799], [10.025, 1.533, 5.732], [2.025, 0.667, 10.339], [9.929, 0.137, 11.764], [5.374, 4.522, 9.256], [3.613, 2.255, 6.087], [4.855, 6.956, 9.687], [6.612, 1.468, 12.392], [1.996, 9.738, 21.837], [9.002, 8.067, 22.967], [0.263, 5.63, 21.359], [0.273, 3.742, 20.384], [9.05, 2.739, 20.787], [6.933, 0.588, 18.456], [9.012, 4.641, 21.864], [3.254, 5.271, 17.472], [5.672, 7.499, 18.826], [7.253, 6.822, 23.095], [5.828, 6.967, 13.948], [7.24, 1.074, 20.472], [5.5, 1.675, 22.541], [2.984, 9.523, 18.718], [8.36, 9.562, 18.393], [9.37, 7.427, 17.375], [3.239, 6.911, 13.147], [5.717, 9.519, 18.806], [3.743, 0.34, 22.374], [7.244, 0.339, 22.386], [5.5, 8.076, 22.96], [5.377, 2.056, 18.838], [3.721, 3.809, 20.259], [1.362, 4.503, 17.359], [7.396, 2.518, 17.31], [3.755, 9.262, 23.677], [2.302, 0.778, 16.625], [9.003, 1.671, 22.557], [8.761, 9.07, 16.314], [1.7, 10.354, 15.038], [3.609, 0.865, 18.318], [3.763, 5.634, 21.357], [3.702, 6.61, 19.214], [2.002, 1.675, 22.539], [8.891, 5.344, 15.78], [1.991, 7.168, 21.16], [7.106, 6.446, 15.439], [3.703, 1.199, 20.524], [0.336, 9.1, 19.333], [3.116, 9.412, 12.18], [1.994, 2.712, 20.764], [5.513, 4.648, 21.854], [9.08, 4.234, 18.374], [0.242, 0.337, 22.384], [5.493, 7.167, 21.155], [3.752, 6.82, 23.098], [9.189, 1.644, 18.753], [0.248, 9.257, 23.686], [5.164, 0.994, 16.734], [1.746, 7.928, 12.038], [7.242, 9.26, 23.686], [1.853, 7.035, 17.242], [2.012, 4.645, 21.856], [0.253, 6.816, 23.104], [7.253, 3.67, 20.399], [7.268, 5.632, 21.357], [0.254, 1.269, 20.671], [8.34, 7.98, 14.707], [6.454, 7.486, 16.96], [5.501, 9.74, 21.825], [5.587, 3.399, 16.886], [0.176, 6.393, 19.361], [10.186, 5.544, 17.412], [9.159, 7.974, 19.319], [5.459, 2.764, 20.778], [1.999, 8.07, 22.966], [3.043, 8.919, 14.949], [5.27, 5.043, 17.936], [1.895, 1.905, 18.785], [9.005, 7.164, 21.159], [8.996, 9.734, 21.84], [1.961, 7.911, 19.096], [0.725, 7.41, 13.832], [1.592, 2.647, 16.836], [10.439, 9.86, 15.815], [9.252, 3.74, 14.741], [3.498, 5.66, 15.556], [2.394, 7.408, 10.207], [0.395, 9.602, 12.532], [6.076, 4.694, 15.371], [7.42, 0.082, 16.252], [4.586, 5.408, 13.822], [4.621, 8.672, 13.368], [3.92, 0.335, 10.856], [9.507, 8.151, 13.106], [2.199, 7.139, 15.052], [7.362, 6.696, 19.467], [1.773, 1.424, 13.897], [0.378, 0.523, 18.914], [3.591, 3.255, 16.959]]}, "structure_after_r2SCAN": {"cell_angstrom": [10.5, 10.5, 29.0], "elements": "Si O Si O O O O Si Si Si O Si Si O O O O O Si O O O Si Si O O Si O O Si Si O Si O O O O O Si O O Si O O O O O Si Si O O O O Si Si O O O O O O Si Si O O O O Si O Si O O O Hf Hf O Hf Hf O Hf Hf O O O O O O O O O Hf Hf Hf O O O O O O O Hf Hf Hf Hf O O O O Hf O O O Hf O O Hf O O O O O Hf O O O O O Hf O O O O Hf O Hf Hf Hf Hf O O O O O Hf O Mg O Mg O O O O O Sc Sc Sc Mg Sc O O Mg O", "tags": "111110010000110110011101010101100001001110000101001011000001110010111011222111211211211111222111121211121212111112122212112122121112111112111221111111111111111111", "positions_angstrom": [[6.042, 5.94, 9.644], [8.4, 10.171, 12.249], [1.954, 4.311, 10.805], [1.996, 3.113, 11.839], [7.241, 0.436, 10.049], [4.228, 0.771, 6.261], [3.615, 0.023, 8.616], [10.194, 6.198, 10.4], [8.544, 1.323, 6.377], [1.654, 8.799, 6.881], [7.317, 7.693, 6.358], [6.32, 3.353, 6.413], [5.854, 0.769, 15.296], [7.23, 3.255, 10.322], [10.498, 6.438, 8.802], [7.667, 3.88, 12.872], [9.086, 5.046, 10.735], [3.289, 8.769, 6.712], [4.272, 9.977, 7.231], [10.158, 1.788, 12.237], [9.74, 2.84, 16.129], [6.682, 5.74, 11.136], [1.027, 1.058, 6.092], [5.839, 3.025, 9.444], [3.034, 5.487, 8.278], [4.849, 2.022, 10.178], [7.544, 6.204, 7.001], [10.028, 7.583, 11.199], [8.376, 9.32, 8.241], [6.255, 2.909, 13.17], [7.702, 4.463, 11.279], [3.107, 3.1, 7.387], [0.102, 6.146, 7.223], [7.594, 2.522, 5.828], [7.888, 10.376, 5.961], [0.352, 3.859, 13.746], [9.104, 5.886, 6.694], [1.35, 9.315, 8.423], [0.912, 2.627, 12.942], [9.822, 0.142, 10.131], [0.946, 5.524, 11.212], [2.081, 4.222, 7.922], [1.308, 1.248, 7.698], [0.946, 4.78, 6.915], [2.177, 1.953, 5.314], [5.632, 9.741, 11.652], [8.712, 1.345, 8.022], [6.933, 0.178, 11.626], [7.343, 9.203, 6.961], [6.665, 4.953, 6.421], [5.01, 3.79, 12.784], [1.139, 9.95, 5.834], [6.065, 2.323, 14.708], [3.36, 6.321, 9.651], [8.544, 0.18, 9.145], [5.803, 9.532, 7.353], [6.145, 2.661, 7.892], [0.892, 7.412, 6.573], [7.179, 6.339, 8.58], [5.281, 10.28, 14.246], [1.478, 3.746, 9.353], [8.748, 3.083, 17.368], [2.012, 0.276, 8.809], [4.918, 3.121, 5.576], [3.356, 5.115, 10.785], [10.025, 1.533, 5.732], [2.012, 0.726, 10.317], [9.915, 0.27, 11.748], [5.35, 4.556, 9.238], [3.613, 2.255, 6.087], [4.841, 7.011, 9.622], [6.611, 1.559, 12.386], [1.762, 10.037, 21.582], [8.768, 8.365, 22.712], [0.029, 5.929, 21.103], [0.037, 4.036, 20.13], [8.807, 3.038, 20.542], [6.787, 0.857, 18.24], [8.778, 4.939, 21.609], [3.05, 5.36, 17.351], [5.448, 7.769, 18.607], [7.019, 7.12, 22.84], [5.718, 7.099, 13.785], [7.032, 1.385, 20.241], [5.266, 1.973, 22.286], [2.967, 9.672, 18.507], [8.343, 9.938, 18.122], [9.11, 7.669, 17.127], [3.138, 7.0, 13.038], [5.742, 9.72, 18.686], [3.509, 0.638, 22.119], [7.01, 0.637, 22.13], [5.266, 8.374, 22.705], [5.186, 2.313, 18.608], [3.467, 4.098, 19.962], [1.152, 4.643, 17.084], [7.198, 2.768, 17.047], [3.521, 9.56, 23.422], [2.081, 0.861, 16.459], [8.769, 1.969, 22.302], [8.603, 9.336, 16.06], [1.599, 10.432, 14.826], [3.38, 1.118, 18.106], [3.529, 5.932, 21.102], [3.483, 6.79, 19.008], [1.768, 1.973, 22.284], [8.811, 5.583, 15.511], [1.757, 7.466, 20.905], [6.981, 6.644, 15.292], [3.471, 1.489, 20.272], [0.191, 9.346, 19.076], [3.053, 9.491, 12.096], [1.741, 2.986, 20.496], [5.279, 4.946, 21.599], [8.886, 4.535, 18.064], [0.008, 0.635, 22.129], [5.259, 7.465, 20.899], [3.518, 7.118, 22.842], [8.936, 1.983, 18.551], [0.014, 9.555, 23.43], [4.996, 1.058, 16.639], [1.682, 8.004, 11.944], [7.008, 9.558, 23.43], [1.627, 7.164, 17.045], [1.778, 4.943, 21.6], [0.019, 7.114, 22.849], [7.017, 3.976, 20.141], [7.034, 5.93, 21.102], [0.006, 1.548, 20.416], [8.162, 8.181, 14.513], [6.211, 7.711, 16.742], [5.267, 10.038, 21.57], [5.381, 3.57, 16.656], [-0.049, 6.671, 19.116], [10.063, 5.821, 17.152], [8.961, 8.255, 19.054], [5.229, 3.063, 20.517], [1.765, 8.369, 22.71], [2.93, 8.983, 14.85], [5.067, 5.186, 17.711], [1.63, 2.117, 18.543], [8.771, 7.462, 20.904], [8.762, 10.033, 21.584], [1.795, 8.16, 18.858], [0.62, 7.504, 13.715], [1.376, 2.787, 16.501], [10.289, 10.023, 15.496], [9.158, 3.954, 14.501], [3.383, 5.733, 15.44], [2.374, 7.482, 10.13], [0.393, 9.751, 12.522], [5.974, 4.88, 15.167], [7.263, 0.327, 15.973], [4.498, 5.518, 13.686], [4.527, 8.75, 13.277], [3.904, 0.407, 10.839], [9.439, 8.286, 13.015], [2.094, 7.204, 14.923], [7.144, 6.967, 19.221], [1.764, 1.614, 13.859], [0.058, 0.778, 18.653], [3.384, 3.327, 16.787]]}, "run_times": ["melt and quench of 2 cells with the learned potential PET-MAD, 64 runs (162 atoms): 2,001 to 4,975 s each on 4 vCPUs (AMD EPYC, Intel Xeon).", "r²SCAN relaxation, 128 runs (162 atoms): 108 to 693 s each on 16 vCPUs (AMD EPYC, Intel Xeon).", "HSE06 single point, 4 runs (162 atoms): 415 to 692 s each on 16 vCPUs (AMD EPYC)."]}